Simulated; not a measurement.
{"formula": "K2TiF5", "space_group": "Pnma", "property": "electric field gradients and quadrupole couplings", "method": {"name": "r²SCAN+U (U = 1.4 eV on Ti)", "program": "dft", "known_error": "In our tests on 74 crystals, none a known magnet or with a U, 83 quadrupole couplings lay typically 10% from the measured ones, but small ones can be far off, and in four salts with nearly degenerate d orbitals Fe's Mössbauer splittings were mostly 1.6 to 3 times too large."}, "notes": ["The gradients are for atoms at rest. Vzz is the tensor's principal value of largest size. A coupling is the size of eQVzz/h, for the isotope's tabulated quadrupole moment Q (Stone, IAEA, INDC(NDS)-0833, 2021). A site's number counts its element's sites in the structure's order.", "The gradients are those of the magnetic state, whose order, uneven filling of the orbitals or slight distortion can give a site a gradient or an asymmetry that the structure's symmetry forbids. Where it makes a site's atoms differ, the largest is given. An NQR line leaves out the hyperfine field of that order, which would split it.", "The remaining notes are on the crystal's structure and ground state.", "In our tests on five chlorides and bromides, the gap in r²SCAN with a U was up to 1.5 eV too narrow. We have tested no fluoride, whose gap may be several eV too narrow.", "r²SCAN+U can choose the wrong magnetic order, or give one to a crystal that really has none.", "A U can give moments to a compound with one d electron that really has none, as it does the metal SrVO₃, and VO₂, whose ions really pair."], "caution": "Some of these results are doubtful; see the notes after them.", "values": {"sites": {"K1": {"Vzz_1e21_V_per_m2": -0.9, "asymmetry": 0.95, "isotope": "39K", "quadrupole_coupling_size_MHz": 1.32, "highest_NQR_line_MHz": 0.751}, "K2": {"Vzz_1e21_V_per_m2": -1.85, "asymmetry": 0.26, "isotope": "39K", "quadrupole_coupling_size_MHz": 2.7, "highest_NQR_line_MHz": 1.36}, "Ti": {"Vzz_1e21_V_per_m2": -4.88, "asymmetry": 0.95, "Vzz_axis": "towards a neighbouring F", "isotope": "49Ti", "quadrupole_coupling_size_MHz": 29.1, "highest_NQR_line_MHz": 5.63}, "F1": {"Vzz_1e21_V_per_m2": 5.49, "asymmetry": 0.68}, "F2": {"Vzz_1e21_V_per_m2": 3.7, "asymmetry": 0.41}, "F3": {"Vzz_1e21_V_per_m2": 3.38, "asymmetry": 0.19}}}, "structure": {"cell": {"a": 5.969, "b": 7.561, "c": 10.755}, "sites": [["K", "4c", 0.0146, 0.25, 0.3598], ["K", "4c", 0.418, 0.25, 0.7963], ["Ti", "4a", 0, 0, 0], ["F", "4c", 0.1253, 0.25, 0.9893], ["F", "8d", 0.1239, 0.5285, 0.8283], ["F", "8d", 0.2175, 0.0668, 0.5692]], "relaxed_in": "r²SCAN+U (U = 1.4 eV on Ti)", "starting_structure": "a calculated one from the Materials Project"}, "ground_state": {"method": "r²SCAN+U", "program": "dft", "energy_above_hull_meV_per_atom": 10, "magnetic_order": "ferromagnetic", "kind_of_order_is_decided_in_this_method": false}, "notes_on_the_results": {"notes": ["Where the asymmetry is near 1, Vzz's sign and axis say little.", "The remaining notes are on the crystal's structure and ground state.", "The magnetic order is undecided, since the lowest states are too close to rank with confidence.", "The electrons with a U may settle in several states, and this is the lowest that a search found in this cell."]}, "run_times": {"this_property": ["r²SCAN+U single point with electric field gradients (32 atoms, 80 k-points, spin-polarised): 41 s on 16 vCPUs (AMD EPYC)."]}}